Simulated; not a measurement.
{"formula": "GeS2", "space_group": "Fdd2", "property": "relaxed structure and ground state", "method": {"name": "MS2", "program": "VASP 6.6.1", "in_general": "The crystal is relaxed with density functional theory in VASP, a plane-wave PAW code, using MS2, a meta-GGA functional, with spin. DFT starts from a learned potential's guess (PET-MAD or PET-OMat) where that lies near the starting structure, and from the starting structure too where the guess goes far. A few collinear magnetic orders are tried wherever a moment survives, and the relaxation keeps the starting symmetry unless such an order lowers it. All this is at 0 K, for perfectly ordered crystals, without zero-point energy, spin–orbit coupling, a Hubbard U or long-range dispersion forces. VASP gives the energies, forces and stresses, and our own optimiser moves the atoms and the cell, with the stress corrected for the finite cutoff. In our tests, runs on one structure settled in states up to 0.17 eV per atom apart, and volumes were up to 8% too small."}, "values": {"volume_Å3_per_atom": 28.27, "density_g_per_cm3": 2.68, "formation_energy_eV_per_atom": -0.419, "band_gap_eV": 3.05, "least_direct_gap_eV": 3.07, "magnetic_order": "none"}, "structure": {"cell": {"a": 10.901, "b": 22.671, "c": 8.234}, "sites": [["Ge", "8a", 0, 0, 0], ["Ge", "16b", 0.1139, 0.1126, 0.2322], ["S", "16b", 0.0408, 0.4276, 0.3258], ["S", "16b", 0.0871, 0.3715, 0.7429], ["S", "16b", 0.0846, 0.2734, 0.394]], "relaxed_in": "MS2", "starting_structure": "a calculated one from the Materials Project", "before_relaxation": {"space_group": "Fdd2", "cell": {"a": 11.668, "b": 22.674, "c": 7.262}, "sites": [["Ge", "8a", 0, 0, 0], ["Ge", "16b", 0.1211, 0.1128, 0.2565], ["S", "16b", 0.0483, 0.4265, 0.3112], ["S", "16b", 0.0655, 0.3714, 0.795], ["S", "16b", 0.0912, 0.2724, 0.4061]]}}, "notes_on_the_results": {"notes": ["Relaxed GeS₂: space group Fdd2, 18 atoms in the primitive cell, 28.27 Å³ per atom, 2.68 g/cm³", "Neighbours: Ge1 has 4 S (2 at 2.22 and 2 at 2.23 Å) [GeS₄ tetrahedron, angles 100 to 115°]. Ge2 has 4 S at 2.22 Å [GeS₄ tetrahedron, angles 101 to 114°]. S1 has 2 Ge at 2.22 and 2.23 Å (102° apart). S2 has 2 Ge at 2.22 Å (102° apart). S3 has 2 Ge at 2.22 Å (101° apart). The shortest Ge–Ge distance is 3.42 Å.", "Formation energy: −0.419 eV per atom, from Ge (space group Fd-3m) and orthorhombic S₈ (space group Fddd).", "Magnetism: no moments survive from a start with parallel spins.", "Band gap (MS2): 3.05 eV, indirect, from a point near k = (0.5, 0, 0.33) to Γ. The least direct gap is 3.07 eV, at a point near k = (0.53, 0, 0.53). Here k is in the reciprocal axes of the conventional cell."]}, "run_times": {"this_calculation": ["The learned potential PET-MAD, first guess at the structure, which DFT may not use (18 atoms): 12 s on 4 vCPUs (AMD EPYC).", "VASP, MS2 single point, 2 runs (18 atoms): 3.5 min (15 k-points, spin-polarised, light settings) and 9.6 min (48 k-points) on 16 vCPUs (AMD EPYC).", "The learned potential PET-OMat, finite-difference Hessian to precondition DFT's relaxation, 2 runs (18 atoms): 8 to 12 s each on 4 vCPUs.", "VASP, MS2 relaxation, 2 runs (18 atoms, 15 k-points): 9.5 min (3 steps) and 37 min (13 steps) on 16 vCPUs (AMD EPYC).", "VASP, MS2 single point with band energies (18 atoms, 25 k-points, bands at 94 k-points): 40 min on 16 vCPUs (AMD EPYC).", "Together these used 27 vCPU-hours."]}}